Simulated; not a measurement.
{"formula": "Ba4CoTa10O30", "space_group": "Imm2", "property": "band gap and magnetic moments under pressure", "method": {"name": "r²SCAN+U (U = 2.3 eV on Co), from cells of slightly less and more volume with the shape and atoms relaxed, at 0 K", "program": "dft", "known_error": "In our tests of r²SCAN on nine mostly stiff crystals without moments, the gap's dE/d ln V was on average 1.0 eV from the measured one and its dE/dP 7 meV per GPa, though a soft crystal's error per GPa can be many times that, and those tests say nothing of a magnet's slopes."}, "notes": ["The slopes leave out spin–orbit coupling, which can change them.", "The remaining notes are on the crystal's structure and ground state.", "In our tests on oxides, the gap in r²SCAN with a U missed measured ones by 0.5 eV on average, and was about as often too wide as too narrow.", "r²SCAN+U can choose the wrong magnetic order, or give one to a crystal that really has none."], "caution": "Some of these results are doubtful; see the notes after them.", "values": {"gap_slope_with_pressure_meV_per_GPa": 12.1, "gap_slope_with_log_volume_eV": -2.05, "least_direct_gap_slope_with_log_volume_eV": null, "log_moment_slope_with_log_volume": -0.02, "hydrostatic_bulk_modulus_GPa": 169}, "structure": {"cell": {"a": 7.794, "b": 10.21, "c": 15.19}, "sites": [["Ba", "2a", 0, 0, 0], ["Ba", "2a", 0, 0, 0.4096], ["Ba", "2b", 0, 0.5, 0.49], ["Ba", "2b", 0, 0.5, 0.8959], ["Co", "2a", 0, 0, 0.6787], ["Ta", "4c", 0.2508, 0, 0.2005], ["Ta", "8e", 0.2489, 0.314, 0.072], ["Ta", "8e", 0.2496, 0.1838, 0.824], ["O", "2a", 0, 0, 0.1825], ["O", "2b", 0, 0.5, 0.7197], ["O", "4c", 0.2351, 0, 0.8721], ["O", "4c", 0.2848, 0, 0.5343], ["O", "4d", 0, 0.1392, 0.5711], ["O", "4d", 0, 0.1983, 0.8473], ["O", "4d", 0, 0.2957, 0.0789], ["O", "4d", 0, 0.3352, 0.3296], ["O", "8e", 0.213, 0.1343, 0.7035], ["O", "8e", 0.2316, 0.2469, 0.4541], ["O", "8e", 0.2212, 0.3691, 0.6077], ["O", "8e", 0.2299, 0.1302, 0.2965]], "relaxed_in": "r²SCAN+U (U = 2.3 eV on Co)", "starting_structure": "a calculated one from the Materials Project"}, "ground_state": {"method": "r²SCAN+U", "program": "dft", "energy_above_hull_meV_per_atom": 12, "band_gap_eV": 2.93, "band_gap_with_spin_orbit_eV": 2.91, "magnetic_order": "ferromagnetic", "kind_of_order_is_decided_in_this_method": false}, "notes_on_the_results": {"notes": ["With 2% less and more volume (steps of 0.02 in ln V), and the shape and atoms relaxed, in the same magnetic order, the pressure changes by +3.51 and −3.26 GPa, which is a bulk modulus of 169 GPa. Each 1% of volume changes a by 0.33%, b by 0.36% and c by 0.31%.", "The r²SCAN+U gap changes by +43 meV when squeezed and by −39 meV when stretched, so dE/d ln V is −2.05 eV and dE/dP is 12.1 meV per GPa.", "The least direct gap is given no slope, since the cell folds the bands of a smaller one.", "The integral of the spin density's size, which is 0.07 μB per atom, changes by +0.04% when squeezed and by −0.04% when stretched, so d ln m/d ln V is −0.02. The net moment doesn't change.", "Its elastic constants didn't settle whether the structure is mechanically stable, and these results are for it with its symmetry kept.", "The remaining notes are on the crystal's structure and ground state.", "The magnetic order is undecided, since the lowest states are too close to rank with confidence. The spins lie 7.8 Å or more apart and hardly couple, so they would be paramagnetic at all but the lowest temperatures.", "The gap depends on the order: in r²SCAN+U and on the same k-points, another state, with opposed spins and no net moment, has a gap that is 0.07 eV wider."]}, "run_times": {"this_property": ["r²SCAN+U relaxation in a fixed cell, 8 runs (45 atoms, 72 k-points, spin-polarised): from 93 s (4 steps) to 6.2 min (6 steps) on 16 vCPUs, summing to 29 min.", "r²SCAN+U single point with band energies, 3 runs (45 atoms, 72 k-points, bands at 24 k-points, spin-polarised): 69 s to 1.7 min each on 16 vCPUs, summing to 4.2 min.", "Together these used 8.9 vCPU-hours."]}}